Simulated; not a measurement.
{"formula": "MgIn2SnAs4", "space_group": "I-42m", "property": "point defect", "of": {"defect": "Al on Mg's site"}, "method": {"name": "r²SCAN+rVV10 supercell at one k-point, searched from several starting structures in PBEsol, corrected for its size, and set against HSE06's band edges", "program": "VASP 6.6.1, with our DFT code for the band edges and the permittivity, and pydefect 0.10.1 for the correction", "known_error": "Twenty donors' levels were 0.15 eV from measured ones on average, but the seven deeper than 0.1 eV were 0.4 off and the worst 1.4; formation energies were 0.5 eV off for Schottky and Frenkel pairs, nearly all in halides, and a like calculation of neutral oxygen vacancies was 0.8 eV off."}, "notes": ["Charges from +1 to −1 were calculated, in a supercell of 48 atoms whose images lie 11.3 Å apart. There, at one mean-value k-point, away from Γ, VASP relaxed eleven defect structures with PBEsol, and then, with r²SCAN+rVV10, the best at each charge that the defect held. A relaxation stops, often at its first step in the second functional, once it is predicted to gain under 4 meV more in the first or 8 meV in the second, and that gain is counted. One that runs out of steps may have up to 50 meV left. The size correction (after Kumagai and Oba) uses a static permittivity of 13.5 to 13.7 by axis.", "Only the nearest neighbours are listed, so longer bonds may be left out."], "caution": "Some of these results are doubtful; see the notes after them.", "structure": {"cell": {"a": 6.075, "c": 12.02}, "sites": [["Mg", "2a", 0, 0, 0], ["In", "4d", 0, 0.5, 0.25], ["Sn", "2b", 0, 0, 0.5], ["As", "8i", 0.2493, 0.2493, 0.1229]], "relaxed_in": "r²SCAN+rVV10", "starting_structure": "a calculated one, made by putting other elements into a structure from the Materials Project or the Crystallography Open Database and relaxing it with the learned potential PET-OMat"}, "values": {"host_band_gap_eV": 0.92, "stable_charges": [1, 0], "transition_levels": [{"charges": "+1/0", "above_valence_band_eV": 0.91, "below_conduction_band_eV": 0.01, "kind": "shallow donor"}], "formation_energy_with_fermi_level_at_valence_band_top_eV": {"+1": -0.48, "0": 0.42}, "formation_energy_with_fermi_level_in_mid_gap_eV": -0.03, "growth_for_these_energies": {"favours_the_defect": "most", "chemical_potentials_from_elements_at_0_K_eV": {"Al": -1.19, "Mg": -1.4}, "in_equilibrium_with": ["solid InAs from the Materials Project", "solid SnAs from the Materials Project", "solid InAlAs₂ from Alexandria"]}}, "ground_state": {"method": "r²SCAN+rVV10", "program": "our DFT code", "energy_above_hull_meV_per_atom": 0, "magnetic_order": "none"}, "notes_on_the_results": {"notes": ["Aligned by the mean electrostatic potential, HSE06's valence-band top lies 0.16 eV below r²SCAN+rVV10's, and its conduction-band bottom 0.13 eV above r²SCAN+rVV10's, whose gap is 0.63 eV with the supercell's settings. These values leave out spin–orbit coupling, which narrows the ground state's gap by 0.10 eV. Unless it is said below, a deep level stays put while those edges move, so its depth changes by that edge's shift.", "The level (+1/0) is shallow: no deeper state of its electron was found by a search that began in PBEsol, and a hydrogen-like model with a calculated band mass of 0.077 free-electron masses binds it by under 0.01 eV.", "At a charge of +1, it has 4 As at 2.50 Å, where Mg had 4 As at 2.60 Å.", "At a charge of −1 the extra electrons spread widely from each of the search's usual starting structures that settled in PBEsol, whose conduction band lies too low. So four distorted starting structures were relaxed again at a k-point where that band lies 0.29 eV higher. None gave a settled structure with those electrons localised in the gap. A DX centre isn't ruled out.", "With the Fermi level at the valence-band top, the formation energy is 2.91 eV at a charge of −1. By these runs that charge is never stable, and in a larger cell the defect may not keep it.", "With the Fermi level less than 0.48 eV above the valence-band top its energy is below zero, so it would form until it had pushed the Fermi level back.", "The remaining notes are on the crystal's structure and ground state.", "At its size, the gap in r²SCAN+rVV10 is typically 20 to 40% too narrow, by our tests, and can be under half the real one."]}, "run_times": {"this_property": ["Our DFT code, r²SCAN single point, 2 runs (8 atoms): 7 s (75 k-points) and 7 s (200 k-points) on 4 vCPUs.", "Our DFT code, r²SCAN single point with band energies, 3 runs (8 atoms): from 8 s (5×5×5 k-mesh, bands at 3 k-points) to 20 s (5×5×5 k-mesh, bands at 70 k-points) on 4 vCPUs, summing to 36 s.", "Our DFT code, HSE06 single point (8 atoms, 75 k-points): 20 s on 16 vCPUs (AMD EPYC).", "Our DFT code, r²SCAN DFPT Γ-point phonons, permittivity and Born charges with their ground state (8 atoms, 200 k-points, further k-points of its own for the field's response): 6 s on one H100 GPU.", "pydefect, finite-size charge corrections, 10 runs: 2 s each on 4 vCPUs (AMD EPYC), summing to 20 s.", "Its runs, timed or not, include those on the perfect crystal, and any on an element, but not those behind its hull of competing phases."]}}